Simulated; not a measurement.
{"formula": "CsTmCdTe3", "space_group": "Cmcm", "property": "relaxed structure and ground state", "method": {"name": "PBE+D3", "program": "our DFT code", "in_general": "The crystal is relaxed with density functional theory in our DFT code, a plane-wave PAW code, using PBE+D3, with spin. That is PBE, a GGA functional, with the D3(BJ) correction for dispersion forces. DFT starts from a learned potential's guess (PET-MAD or PET-OMat) where that lies near the starting structure, and from the starting structure too where the guess goes far. A few collinear magnetic orders are tried wherever a moment survives, and the relaxation keeps the starting symmetry unless such an order lowers it. All this is at 0 K, for perfectly ordered crystals, without zero-point energy, spin–orbit coupling or a Hubbard U.", "caveats": ["Tm's empty 4f level may really lie below the conduction band, and narrow the gap.", "Holding 4f in the core can leave false steps in formation energy against La and Lu, which keep it in the valence. We haven't measured them in PBE+D3. A frozen 4f shell overstates the lanthanides' contraction. In our r²SCAN tests against measured cells, insulators' volumes were typically 2% too large with Pr or Nd and 1 to 2% too small with Dy to Tm, against 0.5% too large with Y, La or Lu.", "Spin–orbit coupling, which is left out, may narrow this gap. In our tests on 257 tellurides, pooled over methods from PBE and r²SCAN to hybrids and G₀W₀, it took 0.2 eV off the gap in the median, and up to 0.6.", "Our PAW files hold the 4f electrons of Tm in the core, as those of a trivalent ion, so its 4f moments and levels are left out unless a method treats that shell by name."]}, "notes": ["Tm is calculated as trivalent, with its 4f electrons held in the core, so their moment and levels are left out. Its PAW file is pslibrary's, regenerated by Quantum ESPRESSO 7.5's atomic code with an added f projector that was set by agreement with VASP."], "structure": {"cell": {"a": 4.424, "b": 16.734, "c": 11.607}, "sites": [["Cs", "4c", 0, 0.2496, 0.25], ["Tm", "4a", 0, 0, 0], ["Cd", "4c", 0, 0.5411, 0.25], ["Te", "4c", 0, 0.9341, 0.25], ["Te", "8f", 0, 0.3758, 0.5415]], "relaxed_in": "PBE+D3", "starting_structure": "a measured one from the Crystallography Open Database", "before_relaxation": {"space_group": "Cmcm", "cell": {"a": 4.457, "b": 16.824, "c": 11.696}, "sites": [["Cs", "4c", 0, 0.2519, 0.25], ["Tm", "4a", 0, 0, 0], ["Cd", "4c", 0, 0.5409, 0.25], ["Te", "4c", 0, 0.9363, 0.25], ["Te", "8f", 0, 0.3774, 0.5439]]}}, "values": {"volume_Å3_per_atom": 35.8, "density_g_per_cm3": 6.16, "formation_energy_eV_per_atom": -1.048, "band_gap_eV": 1.46, "least_direct_gap_eV": 1.49, "magnetic_order_without_4f_moments": "none"}, "measured": ["Measured at an unlisted temperature: a = 4.457 Å, b = 16.824 Å and c = 11.696 Å (Liu et al., Inorganic Chemistry, 2008; COD 4304180). The relaxed volume is 2.0% smaller. In the measured cell, the relaxed fractional coordinates put every atom within 0.04 Å of its measured place."], "notes_on_the_results": {"notes": ["Relaxed CsTmCdTe₃: space group Cmcm, 12 atoms in the primitive cell, 35.80 Å³ per atom, 6.16 g/cm³", "Neighbours: Cs has 8 Te (2 at 3.80, 4 at 3.89 and 2 at 3.99 Å). Tm has 6 Te (4 at 3.07 and 2 at 3.10 Å) [TmTe₆ octahedron, angles 85 to 95°]. Cd has 4 Te (2 at 2.79 and 2 at 2.85 Å) [CdTe₄ tetrahedron, angles 102 to 120°]. Te1 has 2 Cd at 2.85 Å, 2 Tm at 3.10 Å and 2 Cs at 3.80 Å. Te2 has 1 Cd at 2.79 Å, 2 Tm at 3.07 Å and 3 Cs (2 at 3.89 and 1 at 3.99 Å). The shortest Tm–Cd distance is 3.71 Å.", "Formation energy: −1.048 eV per atom, from bcc Cs (space group Im-3m), hcp Tm (space group P6_3/mmc), hcp Cd (space group P6_3/mmc) and trigonal Te (space group P3_121).", "Holding 4f in the core can leave false steps in formation energy against La and Lu, which keep it in the valence. We haven't measured them in PBE+D3. A frozen 4f shell overstates the lanthanides' contraction. In our r²SCAN tests against measured cells, insulators' volumes were typically 2% too large with Pr or Nd and 1 to 2% too small with Dy to Tm, against 0.5% too large with Y, La or Lu. Tm's empty 4f level may really lie below the conduction band, and narrow the gap.", "Magnetism: no moments survive from a start with parallel spins. Tm's 4f moment is left out, since its 4f electrons are held in the core.", "Band gap (PBE+D3): 1.46 eV, indirect, from Γ to the zone-boundary point k = (0, 1, 0). The least direct gap is 1.49 eV, at Γ. Spin–orbit coupling, which is left out, may narrow this gap. In our tests on 257 tellurides, pooled over methods from PBE and r²SCAN to hybrids and G₀W₀, it took 0.2 eV off the gap in the median, and up to 0.6. Here k is in the reciprocal axes of the conventional cell."]}, "run_times": {"this_calculation": ["Our DFT code, PBE+D3 single point (12 atoms, 24 k-points, spin-polarised): 42 s on 4 vCPUs (Intel Xeon).", "Our DFT code, PBE+D3 relaxation (12 atoms, 24 k-points, 9 steps): 2.6 min on 4 vCPUs (Intel Xeon).", "Our DFT code, PBE+D3 relaxation (12 atoms, 120 k-points, 3 steps): 27 s on 16 vCPUs (Intel Xeon).", "Our DFT code, PBE+D3 single point with band energies, 2 runs (12 atoms, 24 k-points): 9 s (bands at 8 k-points) and 20 s (bands at 48 k-points) on 4 vCPUs (AMD EPYC).", "s-dftd3, D3 dispersion energies at several volumes (12 atoms): 1 s on 4 vCPUs (AMD EPYC).", "Together these used 23 vCPU-minutes."]}}